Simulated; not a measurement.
{"formula": "BaGaSn", "space_group": "P6_3/mmc", "property": "relaxed structure and formation energy", "method": {"name": "r²SCAN", "program": "dft", "known_error": "On alloys and other crystals with few anions or none in our tests, it missed measured formation enthalpies by 0.05 eV per atom and volumes by 1.5% on average. Its competing phases and elements may have used any of our builds. Put on one zero, their energies agreed within 0.13 meV per atom in nine of ten, but about one magnetic run in fifty ended in another state."}, "notes": ["A learned potential took the relaxation's first steps, and DFT finished it. No distortion of lower symmetry was looked for, except any that an order of spins or orbitals brings, so the crystal may be unstable against one.", "The values with spin–orbit coupling rest on a further run, with no atom moved. All the others leave it out.", "The hull is built from a list of measured and predicted phases of these elements, in the same method. Most of those were relaxed by a learned potential and then loosely by DFT, which in a few left the potential's cell as it was.", "The states at the Fermi level are averaged over about 0.1 eV.", "A label such as Ba1 counts that element's sites, in the structure's order.", "The formation energy is relative to bcc Ba, α-Ga and grey Sn.", "r²SCAN puts grey tin, the reference for Sn, about 0.1 eV per atom too far below white tin, the metal (against the real difference in Mehl et al., arXiv:2010.07168). So a metal's formation energy can be about 0.1 eV too high for each Sn atom, as our fit to measured intermetallics also finds, with a wide scatter. That changes its energy above the hull only where elemental Sn is a competing phase."], "values": {"formation_energy_eV_per_atom": -0.674, "energy_above_hull_meV_per_atom": 0, "cohesive_energy_eV_per_atom": 3.39, "band_gap_eV": 0.0, "states_at_fermi_level_per_eV_per_atom": 0.44, "unenhanced_sommerfeld_coefficient_mJ_per_K2_per_mol_of_atoms": 1.04, "density_g_per_cm3": 5.65, "volume_Å3_per_atom": 31.93, "magnetic_order": "none", "formation_energy_with_spin_orbit_eV_per_atom": -0.675, "band_gap_with_spin_orbit_eV": 0.0, "states_at_fermi_level_with_spin_orbit_per_eV_per_atom": 0.44, "dimensions_of_bonding": 3, "is_polar": false, "nearest_neighbours_Å": {"Ga–Sn": 2.74, "Ba–Ga": 3.41, "Ba–Sn": 3.59}, "neighbours": {"Ba1": "6 Sn at 3.59 Å and 6 Ga at 4.06 Å", "Ba2": "6 Ga at 3.41 Å and 6 Sn at 3.85 Å", "Ga": "3 Sn at 2.74 Å and 6 Ba (3 at 3.41 and 3 at 4.06 Å)", "Sn": "3 Ga at 2.74 Å and 6 Ba (3 at 3.59 and 3 at 3.85 Å)"}, "lowest_mixture_of_other_formulas": [{"formula": "BaGa4", "space_group": "I4/mmm", "share_of_atoms": 0.417, "formation_energy_eV_per_atom": -0.509, "structure_is_from": "the Materials Project"}, {"formula": "BaSn", "space_group": "Cmcm", "share_of_atoms": 0.333, "formation_energy_eV_per_atom": -0.846, "structure_is_from": "the Materials Project"}, {"formula": "BaSn2", "space_group": "P-3m1", "share_of_atoms": 0.25, "formation_energy_eV_per_atom": -0.696, "structure_is_from": "the Materials Project"}], "energy_above_that_mixture_meV_per_atom": -6}, "structure": {"cell": {"a": 4.619, "c": 20.735}, "sites": [["Ba", "2a", 0, 0, 0], ["Ba", "2b", 0, 0, 0.25], ["Ga", "4f", "1/3", "2/3", 0.1475], ["Sn", "4f", "1/3", "2/3", 0.6161]], "relaxed_in": "r²SCAN", "before_relaxation": {"source": "a calculated one from the Alexandria database", "space_group": "P6_3/mmc", "cell": {"a": 4.68, "c": 20.593}, "sites": [["Ba", "2a", 0, 0, 0], ["Ba", "2b", 0, 0, 0.25], ["Ga", "4f", "1/3", "2/3", 0.1506], ["Sn", "4f", "1/3", "2/3", 0.6165]]}}, "notes_on_the_results": {"notes": ["Learned potentials relaxed some other structures of this formula and put them higher, and DFT didn't calculate them, so one may still be lower. The nearest are in space groups P-6m2 and P-3m1, and are estimated to lie about 25 and 60 meV per atom higher.", "The relaxed crystal is itself among the listed phases, one built by analogy with a form of BaGaGe.", "No lower state came from starting with parallel or opposed spins."]}, "run_times": {"relaxation_and_ground_state": ["The learned potential PET-MAD, first guess at the structure, which DFT may not use (12 atoms): 17 s on 4 vCPUs (AMD EPYC).", "r²SCAN single point, 7 runs (12 atoms): from 13 s (128 k-points, light settings) to 33 s (128 k-points, spin-polarised, light settings) on 4 vCPUs (AMD EPYC), summing to 2.6 min.", "r²SCAN single point, 2 runs (24 atoms, 64 k-points, spin-polarised, light settings): 15 to 22 s each on 16 vCPUs (AMD EPYC).", "r²SCAN relaxation (12 atoms, 128 k-points, 5 steps): 13 s on 16 vCPUs (AMD EPYC).", "r²SCAN single point with band energies (12 atoms, 162 k-points, bands at 78 k-points): 14 s on 16 vCPUs (AMD EPYC).", "r²SCAN single point with density of states (12 atoms, 98 k-points, 784-point k-mesh for the density of states): 10 s on 16 vCPUs (AMD EPYC).", "r²SCAN+SOC single point with density of states (12 atoms, 98 k-points, 784-point k-mesh for the density of states): 37 s on 16 vCPUs (AMD EPYC).", "Together these used 41 vCPU-minutes."]}}